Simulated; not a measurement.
{"formula": "Th2S3", "space_group": "Pnma", "property": "magnetic ordering temperature, exchange couplings and magnons", "method": {"name": "r²SCAN linear response, with a classical Monte Carlo", "program": "The DFT code and UppASD 6.0.2"}, "notes": ["The spins are turned slightly, with all the electrons free to relax, and the energy is mapped on E = −Σ J e·e over pairs of unit vectors, so a positive J favours parallel spins.", "The Curie–Weiss temperature is much rougher than an ordering temperature, and can have the wrong sign where couplings compete.", "A coupling's neighbours are the number of such pairs that an atom of its first site has, on average.", "An element's sites are numbered as they come in the structure.", "The values leave out spin–orbit coupling."], "caution": "Some of these results are doubtful; see the notes after them.", "structure": {"cell": {"a": 10.877, "b": 3.932, "c": 10.982}, "sites": [["Th", "4c", 0.0186, 0.25, 0.1836], ["Th", "4c", 0.1955, 0.25, 0.5142], ["S", "4c", 0.1243, 0.25, 0.9444], ["S", "4c", 0.2812, 0.25, 0.2021], ["S", "4c", 0.447, 0.25, 0.8763]], "relaxed_in": "r²SCAN", "starting_structure": "a calculated one from the Materials Project"}, "values": {"curie_temperature_K": 17, "mean_field_temperature_K": 21, "curie_weiss_temperature_K": 20, "model_keeps_the_order": true, "magnon_bandwidth_meV": 93, "spin_wave_stiffness_meV_Å2": 424, "exchange_stiffness_pJ_per_m": 0.41, "mean_spins_with_what_they_induce_μB": {"Th1": 0.18, "Th2": 0.1}, "chief_couplings": [{"pair": "Th1–Th1", "distance_Å": 3.93, "neighbours": 2, "J_meV": 0.62}, {"pair": "Th1–Th1", "distance_Å": 4.51, "neighbours": 2, "J_meV": 0.19}, {"pair": "Th1–Th1", "distance_Å": 7.16, "neighbours": 2, "J_meV": 0.24}, {"pair": "Th2–Th2", "distance_Å": 3.93, "neighbours": 2, "J_meV": -0.11}, {"pair": "Th1–Th2", "distance_Å": 4.12, "neighbours": 2, "J_meV": 0.86}, {"pair": "Th1–Th2", "distance_Å": 4.12, "neighbours": 2, "J_meV": 0.0}, {"pair": "Th1–Th2", "distance_Å": 4.51, "neighbours": 2, "J_meV": 0.14}, {"pair": "Th1–Th2", "distance_Å": 6.92, "neighbours": 2, "J_meV": -0.29}]}, "ground_state": {"method": "r²SCAN", "program": "dft", "energy_above_hull_meV_per_atom": 0, "magnetic_order": "ferromagnetic", "kind_of_order_is_decided_in_this_method": false}, "notes_on_the_results": {"notes": ["No d or f shell in it has a moment of over 0.25 μB, so the model takes the atoms with the largest moments for its spins. Such moments needn't act as rigid spins, so its temperatures may be far off.", "In this calculation it is a metal.", "All of one atom's couplings add up to: Th1 +6.57, Th2 +2.72 meV. The model fades them out between 12 and 24 Å, and each sum is of the faded ones, though the chief couplings are given whole. Couplings that aren't listed change these sums markedly.", "In the model this order is stable against every small turn, so no spiral, canting or other order lies lower.", "Moments this small change their size as they turn, which the model leaves out, so the temperatures may be wrong by a factor of two or more.", "The magnons are from linear spin-wave theory without anisotropy. Their stiffness is the geometric mean of three principal values that run from 270 to 800 meV Å². The higher magnons would be broadened by the electrons' spin flips. The model holds these small moments at a fixed size, so its magnons may be far off.", "The response is on a k-mesh of 270 points, with a smearing of 0.1 eV.", "A metal's distant couplings converge slowly. In our test on 142 metals of up to 16 atoms, by the force theorem, a k-mesh 1.5 times as fine, with the couplings faded out by 36 Å, changed the mean-field temperature by a median 1%. It changed those stiffnesses and magnon speeds that we would give as values by a median 3%, and one in ten by over 14%, and it reversed the order's stability against small turns in 9 of the metals.", "The remaining notes are on the crystal's structure and ground state.", "Learned potentials relaxed some other structures of this formula and put them higher, and DFT didn't calculate them, so one may still be lower.", "The magnetic order is undecided, since the lowest states are too close to rank with confidence. DFT often gives a metal weak moments that the real one lacks, so this one's may not be real."]}, "run_times": {"this_property": ["r²SCAN single point (20 atoms, 32 k-points, spin-polarised, light settings): 33 s on 4 vCPUs (AMD EPYC).", "r²SCAN single point with exchange couplings (20 atoms, 270 k-points, spin-polarised): 30 min on 60 vCPUs (Intel Xeon).", "UppASD, classical Heisenberg Monte Carlo temperature scan with the model's ground state and spin waves (8 spins and 3,908 couplings per cell, supercells of some thousands of spins): 6.4 min on 2 vCPUs (AMD EPYC).", "Together these used 30 vCPU-hours."]}}